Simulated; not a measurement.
{"step": "Al(CH3CH(CH2)CH3)2(CH2CHCH2)* → Al(CH3CH(CH2)CH3)(CH2CHCH2)* + CH3CH(CH2)CH3*", "abbreviations": {"CH3CH(CH2)CH3": "isobutyl, C4H9"}, "face": "Ni₂Al₃(10-11)", "about": "Part of a network of reactions for the thermal atomic layer deposition of Ni2Al3 on itself. The slab was cut from the crystal at rev-vdW-DF2's lattice (a = 4.023, c = 4.895 Å), and is 8.5 Å thick, with its lowest 56% of atoms held and Al outermost. In rev-vdW-DF2 it had the lowest surface energy of 27 endings of 9 low-index faces that aren't polar, each in its smallest cell, at chemical potentials midway between those of the film's equilibria with its two neighbouring solids. In rev-vdW-DF2's tests of this slab with Cl, CO and an adatom, a finer k-mesh than the energies' moved an energy of adsorption by up to 0.01 eV (0.9%), a wider cell (where the site was the same) by 0.01 eV (0.9%), and more held layers by 0.04 eV (2.9%), where the percentages are of those energies' mean size.", "method": "Plane-wave PAW DFT in our DFT code. rev-vdW-DF2 made the structures and vibrations, from starts that learned potentials proposed, and r²SCAN+rVV10, optB88-vdW and RPBE are single points on those structures. optB88-vdW is close kin to rev-vdW-DF2, so their agreement shows little, and RPBE has no dispersion, so it binds large fragments too weakly. A star marks what is adsorbed. Each fragment is alone in its cell on a clean face, where a film that grows is crowded and rough. Energies are electronic, with no zero-point energy unless they say so. The slab is Al96Ni48, with its lowest 80 atoms held, in a cell of 1.93 nm² by 27.5 Å, with a dipole correction. Its k-mesh is 2×2 shifted for structures and 3×3 for energies, which are extrapolated from a Gaussian smearing of 0.2 eV. Each energy had a search for lower electronic states. rev-vdW-DF2's also tested for a magnet, and the other methods have spin only where it found one. Wavenumbers are with the slab held still, so by the reduced mass the stretch of a bond to one of its atoms is too low, by up to about half where that atom is much the lighter. Reactants and products are each at their lowest found, and apart, from runs that aren't among those timed here. Free molecules and solids were relaxed in rev-vdW-DF2 too, in cells and meshes of their own, and each method has one cutoff for them and the slab. Atoms count as bonded within 1.22 times the sum of their covalent radii plus 0.1 Å, and hollows of different stacking aren't told apart.", "search": "The learned potential PET-MAD began 18 scans and 40 guesses with the bonds half made, and refined the lowest, which it also tried at 24 other places. Another learned potential climbed from 32 copies of the lowest tops. DFT tried 4 of the lowest paths, and a lower one may exist. Moves between sites and conformers are taken to be faster than the step. One calculator jumped between all these structures, which is the likely cause of any warning on its trajectory's energy.", "known_errors": ["Against 15 barriers of small molecules on Ru, Rh, Ir and NiAl, derived from measurements (three are those of functionals that match molecular beams, one of them RPBE), the mean absolute error was 0.41 eV (46% of the mean size) in rev-vdW-DF2, 0.50 (55%) in r²SCAN+rVV10, 0.35 (39%) in optB88-vdW and 0.16 (18%) in RPBE. On average rev-vdW-DF2 put the 7 from the gas 0.56 eV (77%) too low, the 5 splittings on the surface 0.29 eV (31%) too low and the 3 recombinations 0.28 eV (22%) too high. In rev-vdW-DF2, 29 differences between them of over 0.2 eV (0.87 on average) were 58% off, and 86% had the right sign. So rev-vdW-DF2 missed our pass mark (0.2 eV and 25%, with differences under 50% off and 85% right in sign). RPBE met it. Trends between faces are barely tested. No measured case had a halogen, a precursor or a large ligand, or was on Mo or a silicide.", "In all 26 whole reactions that were checked against tabulated enthalpies (of metal halides, carbonyls and RuO₄), all four methods put the way from the gaseous precursor to the film too far uphill, by a mean 1.6 to 1.9 eV a molecule (47% to 57% of the mean size). Their spread doesn't show this error, and how it's shared among the steps is unknown.", "A random 162 steps were searched again on PET-MAD alone, about three times as hard and from another seed. In rev-vdW-DF2 its top was over 0.1 eV lower (about 14% of a typical barrier) in 24, and that much higher in 11. Only 10 of the lower ones were converged saddles that lead to the products, and those were at most 0.5 eV lower.", "As a test of the program alone, VASP made r²SCAN+rVV10 single points on the same structures for 1099 steps of smaller fragments without spin. Its barriers differed from our DFT code's by a mean 0.004 eV (0.6% of their mean size), and by at most 0.03."], "outcome": "The top is a saddle that was converged on DFT's forces, with a negative curvature along its mode. DFT relaxations from its two sides gave the structures before and after it. Those could stop at 0.05 eV/Å, so either may be a shelf and no true minimum.", "top_above_the_reactants_eV": {"rev-vdW-DF2": 0.33, "r²SCAN+rVV10": 0.33, "optB88-vdW": 0.36, "RPBE": 0.39, "range": "0.06 eV, 17% of their mean size (0.03 eV without RPBE)"}, "top_above_the_free_molecule_eV": {"rev-vdW-DF2": -2.11, "r²SCAN+rVV10": -2.21, "optB88-vdW": -2.17, "RPBE": -0.4, "range": "1.81 eV, 105% of their mean size (0.10 eV without RPBE)", "signs": "agree"}, "reaction_energy_eV": {"rev-vdW-DF2": -0.54, "r²SCAN+rVV10": -0.57, "optB88-vdW": -0.52, "RPBE": -0.7, "range": "0.18 eV, 31% of their mean size (0.05 eV without RPBE)", "signs": "agree"}, "rates": {"about": "By transition-state theory, at kT/h over the highest in free energy of the top and the two sides, with no tunnelling, diffusion or count of equivalent paths. Where two fragments meet, a constant is per site, and is to be multiplied by both coverages. The adsorbate's atoms vibrate harmonically on a rigid slab, with imaginary modes and those under 50 cm⁻¹ raised to that, which understates the entropy of what is loosely bound.", "°C": [200, 300, 400], "forward": {"rev-vdW-DF2_zero_point_change_to_the_top_eV": -0.04, "rev-vdW-DF2_prefactor_over_the_top_at_300_°C_per_s": "2.1e+12", "log10_rate_constant_per_s": {"rev-vdW-DF2": [9.3, 9.8, 10.2], "r²SCAN+rVV10": [9.2, 9.8, 10.2], "optB88-vdW": [8.9, 9.5, 10.0], "RPBE": [8.6, 9.2, 9.7], "range": [0.7, 0.6, 0.5], "range_without_RPBE": [0.4, 0.3, 0.2]}}, "backward": {"rev-vdW-DF2_zero_point_change_to_the_top_eV": 0.0, "rev-vdW-DF2_prefactor_over_the_top_at_300_°C_per_s": "1.4e+12", "log10_rate_constant_per_s": {"rev-vdW-DF2": [2.9, 4.5, 5.7], "r²SCAN+rVV10": [2.5, 4.2, 5.4], "optB88-vdW": [2.7, 4.4, 5.6], "RPBE": [0.5, 2.6, 4.0], "range": [2.4, 1.9, 1.7], "range_without_RPBE": [0.4, 0.3, 0.3]}}, "from_the_gas": {"about": "Of an ideal gas that is trapped at every collision, and then either leaves or takes this step, on 15 sites a nm².", "collisions_per_site_and_s_at_10_Pa": [6000.0, 5400.0, 5000.0], "log10_chance_per_collision": {"rev-vdW-DF2": [0.0, 0.0, 0.0], "r²SCAN+rVV10": [0.0, 0.0, 0.0], "optB88-vdW": [0.0, 0.0, 0.0], "RPBE": [-2.6, -3.3, -3.9], "range": [2.6, 3.3, 3.9], "range_without_RPBE": [0.0, 0.0, 0.0]}}}, "in_rev-vdW-DF2": {"apart": {"Al(CH3CH(CH2)CH3)2(CH2CHCH2)*": "Al to 4 Al; C to 1 Al (×3)", "Al(CH3CH(CH2)CH3)(CH2CHCH2)*": "Al to 4 Al; C to 1 Al (×3)", "CH3CH(CH2)CH3*": "C to 1 Al"}, "along_the_path": {"before": {"eV_against_the_top_on_the_structures_mesh": -0.32, "parting_Al1–C2_Å": 2.02, "bonded": "Al to 4 Al; C to 1 Al (×3)"}, "top": {"eV_against_the_top_on_the_structures_mesh": 0.0, "parting_Al1–C2_Å": 2.59, "bonded": "Al to 4 Al; C to 1 Al (×4)"}, "after": {"eV_against_the_top_on_the_structures_mesh": -0.1, "parting_Al1–C2_Å": 3.46, "bonded": "Al to 3 Al; C to 1 Al (×4)"}}, "at_the_top": {"bonds_to_the_slab_Å": {"Al1–Al(s)": [2.67, 2.75, 2.79, 2.88], "C2–Al(s)": [2.15], "C28–Al(s)": [2.04], "C31–Al(s)": [2.07], "C33–Al(s)": [2.23]}, "own_bonds_Å": {"C2–C5": 1.54, "C5–C7": 1.53, "C5–C11": 1.53, "Al1–C15": 2.01, "C15–C18": 1.54, "C18–C20": 1.53, "C18–C24": 1.53, "C28–C31": 1.55, "Al1–C33": 2.23, "C31–C33": 1.55}, "bader_charge_e": -2.34, "bader_charges_e": {"Al1": 1.32, "C2": -0.68, "C5": 0.08, "C7": 0.01, "C11": 0.02, "C15": -0.65, "C18": 0.08, "C20": 0.01, "C24": 0.03, "C28": -0.63, "C31": -0.55, "C33": -0.87}, "work_function_eV": {"clean": 3.88, "with_it": 3.72}, "largest_move_of_a_slab_atom_Å": 0.44, "wavenumbers_cm-1": "69i 29 36 47 49 70 93 107 124 143 158 169 182 188 212 229 238 241 274 278 285 320 346 363 380 385 389 421 443 500 503 523 561 592 611 618 780 791 810 888 891 920 924 936 938 940 968 972 1005 1015 1041 1046 1049 1107 1135 1139 1145 1151 1152 1180 1188 1227 1279 1282 1293 1301 1334 1339 1356 1359 1360 1369 1375 1393 1421 1424 1429 1433 1444 1445 1448 1449 2737 2811 2826 2830 2861 2868 2870 2882 2892 2900 2903 2919 2923 2931 2945 2947 2976 2983 2985 2989 2995 2999 3010", "structure_Å": "Al1 0.00 0.00 1.99; C2 1.39 2.14 2.43; H3 0.96 3.16 2.40; H4 0.74 1.66 3.20; C5 2.80 2.19 3.05; H6 3.46 2.72 2.33; C7 3.40 0.80 3.29; H8 4.45 0.88 3.61; H9 2.85 0.26 4.07; H10 3.37 0.19 2.37; C11 2.82 3.01 4.34; H12 2.16 2.56 5.10; H13 3.84 3.07 4.76; H14 2.46 4.04 4.16; C15 0.28 -0.94 3.73; H16 -0.71 -1.25 4.11; H17 0.65 -0.19 4.46; C18 1.22 -2.17 3.74; H19 2.02 -2.03 2.98; C20 0.45 -3.44 3.36; H21 -0.11 -3.30 2.41; H22 1.12 -4.31 3.24; H23 -0.30 -3.69 4.13; C24 1.90 -2.38 5.10; H25 2.56 -3.26 5.08; H26 2.50 -1.50 5.38; H27 1.14 -2.54 5.88; C28 -3.51 -1.03 2.18; H29 -4.48 -1.26 2.65; H30 -2.74 -1.49 2.83; C31 -3.36 0.50 2.04; H32 -4.01 1.01 2.78; C33 -1.94 1.08 2.22; H34 -1.58 0.86 3.25; H35 -1.98 2.19 2.25; Al(s) -0.86 -1.46 -0.17; Al(s) 1.37 1.89 0.30; Al(s) -1.35 1.30 0.09; Al(s) 1.77 -0.77 -0.02; Al(s) -3.53 -1.85 0.30; Al(s) -4.16 0.95 0.18"}}, "notes": ["Whatever has over nine atoms other than H is in a wider cell than the rest. Each energy is taken against its own cell's clean slab.", "No barrier was sought between the gas and its adsorbed state."], "run_times": ["a search for a fragment's poses with the learned potential PET-MAD (179 atoms): 2,566 s on 16 vCPUs (AMD EPYC).", "a search for a step's saddles with the learned potential PET-MAD (179 atoms): 2,826 s on 16 vCPUs (AMD EPYC).", "rev-vdW-DF2 search for a saddle and its ends in our DFT code, with the learned potential PET-MAD choosing the steps, 2 runs (179 atoms): 1,466 to 4,999 s each on 16 vCPUs (Intel Xeon).", "rev-vdW-DF2 relaxation of a slab in our DFT code (144 atoms): 128 s on 16 vCPUs (Intel Xeon).", "rev-vdW-DF2 single point on a slab in our DFT code, with a search for lower electronic states, 2 runs (144 atoms): 99 to 707 s each on 16 vCPUs (AMD EPYC, Intel Xeon).", "r²SCAN+rVV10 single point on a slab in our DFT code, with a search for lower electronic states, 2 runs (144 to 179 atoms): 353 to 380 s each on 16 vCPUs (AMD EPYC, Intel Xeon).", "optB88-vdW single point on a slab in our DFT code, with a search for lower electronic states, 2 runs (144 to 179 atoms): 102 to 238 s each on 16 vCPUs (AMD EPYC, Intel Xeon).", "RPBE single point on a slab in our DFT code, with a search for lower electronic states, 2 runs (144 to 179 atoms): 76 to 190 s each on 16 vCPUs (AMD EPYC, Intel Xeon).", "searches for saddles and their ends with a learned potential, and not DFT (179 atoms): 48 s on one shared H100.", "a run of our DFT code that needed more memory (179 atoms): 440 s on 16 vCPUs (AMD EPYC).", "rev-vdW-DF2 single point on a slab in our DFT code, with a search for lower electronic states (179 atoms): 629 s on 32 vCPUs (Intel Xeon).", "rev-vdW-DF2 force constants of an adsorbate by finite differences in our DFT code, 6 runs (179 atoms): 1,151 to 1,995 s each on 16 vCPUs (AMD EPYC, Intel Xeon)."]}